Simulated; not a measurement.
{"formula": "Mg2Pd3Au3", "space_group": "Pmmm", "property": "electric field gradients and quadrupole couplings", "method": {"name": "r²SCAN", "program": "our DFT code", "known_error": "These runs use's own PAW data, which differ from the ground state's."}, "notes": ["The gradients are for atoms at rest. Vzz is the tensor's principal value of largest size. A coupling is the size of eQVzz/h, for the isotope's tabulated quadrupole moment Q (Stone, IAEA, INDC(NDS)-0833, 2021). A site's number counts its element's sites in the structure's order.", "Spin–orbit coupling is left out, which can move the gradients at and beside Au. In our tests it moved some heavy elements' by next to nothing, and Bi's in Bi₂Se₃ by over half."], "caution": "Some of these results are doubtful; see the notes after them.", "values": {"sites": {"Mg": {"Vzz_1e21_V_per_m2": 0.24, "asymmetry": 0.75, "isotope": "25Mg", "quadrupole_coupling_size_MHz": 1.13, "highest_NQR_line_MHz": 0.312}, "Pd1": {"Vzz_1e21_V_per_m2": -5.83, "asymmetry": 0.39, "isotope": "105Pd", "quadrupole_coupling_size_MHz": 93.0, "highest_NQR_line_MHz": 27.1}, "Pd2": {"Vzz_1e21_V_per_m2": -4.89, "asymmetry": 0.09, "isotope": "105Pd", "quadrupole_coupling_size_MHz": 78.0, "highest_NQR_line_MHz": 23.4}, "Pd3": {"Vzz_1e21_V_per_m2": -5.33, "asymmetry": 0.59, "isotope": "105Pd", "quadrupole_coupling_size_MHz": 85.0, "highest_NQR_line_MHz": 24.1}, "Au1": {"Vzz_1e21_V_per_m2": -12.6, "asymmetry": 0.47, "Vzz_axis": "along a", "isotope": "197Au", "quadrupole_coupling_size_MHz": 167, "highest_NQR_line_MHz": 86.6}, "Au2": {"Vzz_1e21_V_per_m2": -11.7, "asymmetry": 0.39, "Vzz_axis": "along c", "isotope": "197Au", "quadrupole_coupling_size_MHz": 155, "highest_NQR_line_MHz": 79.2}}}, "structure": {"cell": {"a": 4.018, "b": 4.077, "c": 7.845}, "sites": [["Mg", "2q", 0, 0, 0.2413], ["Pd", "1b", 0.5, 0, 0], ["Pd", "1d", 0.5, 0, 0.5], ["Pd", "1e", 0, 0.5, 0], ["Au", "1g", 0, 0.5, 0.5], ["Au", "2t", 0.5, 0.5, 0.2455]], "relaxed_in": "r²SCAN", "starting_structure": "a calculated one from the Alexandria database"}, "ground_state": {"method": "r²SCAN", "program": "our DFT code", "energy_above_hull_meV_per_atom": 0, "magnetic_order": "none"}, "notes_on_the_results": {"notes": ["By Löwdin's projections in our DFT code, Au1's d orbitals hold 9.77 electrons, and dxy + dx²−y² − (dxz + dyz)/2 − dz² is +0.02, with z along the axis of Vzz; Au2's d orbitals hold 9.77 electrons, and dxy + dx²−y² − (dxz + dyz)/2 − dz² is +0.02, with z along the axis of Vzz. These counts move charge from anions to cations, so they compare only between sites with like neighbours, and to about 0.03 electron. A positive imbalance makes Vzz more positive, but uneven p orbitals, which aren't counted, often outweigh it.", "The gradient at Pd1, Pd2 and Pd3 is what is left of large parts that cancel. In our repeats of gradients over 0.3 × 10²¹ V/m² that passed our other checks, our DFT code's and VASP's sizes differed by over a quarter at 3 of 36 sites of Pd.", "The gradient at Au1 and Au2 is less sure than the known error says. Those of linear gold(I) were 11 to 38% too small, and those of square-planar gold(III) up to 1.9 mm/s off, most of all where the measured one is near zero.", "At Mg, Pd1, Pd2 and Pd3, a coarser mesh of k-points may change the gradient by up to a quarter, or by 0.04 × 10²¹ V/m² where it is small."]}, "run_times": {"this_property": ["Our DFT code, r²SCAN single point with electric field gradients (8 atoms, 3,060 k-points): 92 s on 4 vCPUs (Intel Xeon).", "Our DFT code, r²SCAN single point with electric field gradients on a coarser k-mesh as a check (8 atoms, 1,452 k-points): 70 s on 4 vCPUs (Intel Xeon).", "Our DFT code, r²SCAN single point (8 atoms, 700 k-points): 42 s on 4 vCPUs (AMD EPYC).", "Together these used 14 vCPU-minutes."]}}